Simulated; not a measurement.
{"formula": "Cu2MoO4", "space_group": "Fd-3m", "property": "band gap under pressure", "method": {"name": "r²SCAN, from cells of slightly less and more volume with the shape and atoms relaxed, at 0 K", "program": "dft", "known_error": "In our tests of r²SCAN on nine mostly stiff crystals without moments, the gap's dE/d ln V was on average 1.0 eV from the measured one and its dE/dP 7 meV per GPa, though a soft crystal's error per GPa can be many times that."}, "notes": ["The remaining notes are on the crystal's structure and ground state.", "r²SCAN binds monovalent Cu in oxides too weakly against divalent Cu and the metal, by about 0.1 eV for each Cu atom in our test against measurement. So it makes Cu₂O unstable against CuO and Cu, though the real one is stable.", "r²SCAN puts Cu's and Ag's filled d levels too high, so such a compound's gap is typically 0.8 to 1.5 eV too narrow, and can close."], "caution": "Some of these results are doubtful; see the notes after them.", "values": {"gap_slope_with_pressure_meV_per_GPa": -14.1, "gap_slope_with_log_volume_eV": 1.76, "least_direct_gap_slope_with_log_volume_eV": 1.76, "hydrostatic_bulk_modulus_GPa": 125}, "structure": {"origin_choice": 2, "cell": {"a": 8.577}, "sites": [["Cu", "16c", 0, 0, 0], ["Mo", "8b", 0.375, 0.375, 0.375], ["O", "32e", 0.2531, 0.2531, 0.2531]], "relaxed_in": "r²SCAN", "starting_structure": "a calculated one from the Open Quantum Materials Database"}, "ground_state": {"method": "r²SCAN", "program": "dft", "energy_above_hull_meV_per_atom": 104, "band_gap_eV": 1.03, "magnetic_order": "none"}, "notes_on_the_results": {"notes": ["With 2% less and more volume (steps of 0.02 in ln V), and the shape and atoms relaxed, the pressure changes by +2.65 and −2.34 GPa, which is a bulk modulus of 125 GPa.", "The r²SCAN gap changes by −34 meV when squeezed and by +36 meV when stretched, so dE/d ln V is 1.76 eV and dE/dP is −14.1 meV per GPa.", "The gap stays direct, so the least direct gap has nearly the same slope.", "In this method a strain lowers the structure's energy, so it is mechanically unstable, and these results are for it with its symmetry kept."]}, "run_times": {"this_property": ["r²SCAN relaxation in a fixed cell, 3 runs (14 atoms, 6×6×6 k-mesh): from 10 s (1 step) to 14 s (3 steps) on 4 vCPUs (AMD EPYC), summing to 38 s.", "r²SCAN single point with band energies, 3 runs (14 atoms, 4×4×4 k-mesh, bands at 22 k-points): 7 to 9 s each on 4 vCPUs (AMD EPYC), summing to 24 s.", "Together these used 4.1 vCPU-minutes."]}}